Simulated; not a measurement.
{"material": "amorphous Si₅₀Sr₂₈Al₂₂ oxynitride with 23% N", "family": "silicate glasses and oxynitrides", "design": {"base": "Si", "second": "Al", "second_percent": 22, "third": "Sr", "third_percent": 28, "fourth": null, "fourth_percent": 0, "nitrogen": 23}, "nominal_atomic_percent": {"Al": 9.0, "N": 13.59, "O": 45.49, "Si": 20.46, "Sr": 11.46}, "method": "The learned potential PET-MAD-S 1.6 cooled 6 melts of about 99 atoms (starting temperature 3900 to 4500 K) at 86 to 99 K/ps, with its pressure corrected to DFT's, to 45% of their starting temperature, and then to 300 K in a few ps. r²SCAN+rVV10 then relaxed each glass's atoms and volume at 0 K. Springs kept the hot anions from pairing. So fast a quench leaves more disorder than a real glass has, and the composition may really crystallise or unmix. VASP then calculated the cells in r²SCAN+rVV10 at one k-point, without spin. A cell counts as relaxed if no force is over 0.15 eV/Å. A learned potential proposes how the ions follow a strain or a field, and directions in which it slides are pinned. That can leave one cell's modulus a fifth too high. The moduli are Voigt's averages, an upper bound. Neighbours are counted within 1.32 times the cation's usual distance to its three nearest anions, and their means are over the cations. The mean bond length averages each kind of bond's median. The formation energy is from the elements' crystals and molecules, whose runs had their own cutoff and k-meshes, with no correction. The electrons' responses are plain r²SCAN's. The spectrum is of independent electrons on a finer mesh, with the empty bands raised by HSE06's shift. Tauc's line is fitted where α is 30,000 to 200,000 per cm, and no gap is given where it ends well below the cells' lowest transitions. The index is at 633 nm, from ε∞ in a finite field, with that spectrum's dispersion.", "check_against_measurements": {"summary": "Against measurements on dense films and bulk glasses of oxides and oxynitrides, this method's mean error, and its root-mean-square error in a change, were: density 1% low and 5% (45 cases); Young's modulus 18% low and 21% (29 cases); index 1% high and 3% (34 cases); dielectric constant κ 3% low and 37% (76 cases); Tauc gap 13% low and 23% (31 cases, and 1 with no value). Over amorphous materials of all sorts, they were 1% high and 2% for 50 bond lengths, and 1% high and 13% for 53 coordination numbers. No formation energy or thermal conductivity was compared.", "properties": {"density": {"bar": "met", "least_change_taken_as_resolved": "12%"}, "Young's modulus": {"bar": "missed, with an error in a change of 21% (23% among films), against a bar of 11% and 64% for predicting no change", "least_change_taken_as_resolved": "26%"}, "refractive index": {"bar": "missed, with an error in a change of 4.1% among films, against a bar of 3.5% and 19% for predicting no change", "least_change_taken_as_resolved": "7%"}, "dielectric constant κ": {"bar": "missed, with an error in a change of 37% (45% among films), against a bar of 15% and 90% for predicting no change", "least_change_taken_as_resolved": "45%"}, "Tauc gap": {"bar": "missed, with an error in a change of 23%, against a bar of 9% and 39% for predicting no change", "least_change_taken_as_resolved": "26%"}, "mean bond length": {"bar": "missed, with an error in a change of 2.7% among films, against a bar of 2% and 22% for predicting no change", "least_change_taken_as_resolved": "4%"}, "mean coordination number": {"bar": "missed, with an error in a change of 13% (15% among films), against a bar of 10% and 69% for predicting no change", "least_change_taken_as_resolved": "17%"}}}, "density_g_per_cm3": {"mean": 3.268, "standard_error": 0.017, "cells": 6}, "youngs_modulus_gpa": {"mean": 85.071, "standard_error": 1.865, "cells": 6}, "refractive_index": {"mean": 1.699, "standard_error": 0.006, "cells": 4}, "static_dielectric_constant": {"mean": 9.191, "standard_error": 0.402, "cells": 4}, "tauc_gap_ev": {"mean": 5.234, "standard_error": 0.086, "cells": 4}, "mean_coordination": {"mean": 4.831, "standard_error": 0.019, "cells": 6}, "mean_bond_length_angstrom": {"mean": 2.079, "standard_error": 0.006, "cells": 6}, "formation_energy_ev_per_atom": {"mean": -2.695, "standard_error": 0.011, "cells": 6}, "reuss_lower_bound_on_youngs_modulus_gpa": 73.579, "neighbours": {"Al": {"N": {"number": 1.0, "median_distance_angstrom": 1.875}, "O": {"number": 3.019, "median_distance_angstrom": 1.766}}, "N": {"Al": {"number": 0.654, "median_distance_angstrom": 1.875}, "Si": {"number": 1.975, "median_distance_angstrom": 1.711}, "Sr": {"number": 1.123, "median_distance_angstrom": 2.744}}, "O": {"Al": {"number": 0.593, "median_distance_angstrom": 1.766}, "Si": {"number": 1.215, "median_distance_angstrom": 1.638}, "Sr": {"number": 1.415, "median_distance_angstrom": 2.615}}, "Si": {"N": {"number": 1.311, "median_distance_angstrom": 1.711}, "O": {"number": 2.689, "median_distance_angstrom": 1.638}}, "Sr": {"N": {"number": 1.338, "median_distance_angstrom": 2.744}, "O": {"number": 5.618, "median_distance_angstrom": 2.615}}}, "spectrum": {"note": "Near and below the gap it includes the defect states that so fast a quench leaves.", "photon_energy_ev": [4.2, 4.7, 5.2, 5.7, 6.2, 6.7, 7.2, 7.7, 8.2], "epsilon_2": [0.005, 0.019, 0.056, 0.131, 0.252, 0.506, 0.825, 1.28, 1.701]}, "notes_on_the_results": {"remarks": ["HSE06's highest filled and lowest empty levels at Γ, which may be a defect's, lie 4.13, 4.30, 4.07, 4.48 eV apart in the cells. It puts the six levels on each side of the gap 0.95 eV further apart, on average, than r²SCAN does.", "Tauc's line is fitted to the cells' mean r²SCAN spectrum of independent electrons, raised by that much, where α is 30,000 to 200,000 cm⁻¹. α first reaches 10,000 cm⁻¹ at 5.35 eV and 100,000 cm⁻¹ at 6.85 eV.", "The cells' own indices are 1.699, 1.695, 1.688, 1.714, and those cells' mean density is 3.275 g/cm³."]}, "run_times": ["melt and quench on the learned potential PET-MAD-S 1.6 (with VASP's single points, to correct its pressure), 6 runs (98 to 100 atoms): 6,615 to 7,446 s each on 4 vCPUs (AMD EPYC).", "r²SCAN+rVV10 relaxation in VASP, 6 runs (98 to 100 atoms): 371 to 1,122 s each on 16 vCPUs (AMD EPYC, Intel Xeon).", "r²SCAN response to a field in VASP, 4 runs (98 to 100 atoms): 1,337 to 1,668 s each on 16 vCPUs (AMD EPYC).", "r²SCAN+rVV10 force constants in VASP, 4 runs (98 to 100 atoms): 416 to 1,043 s each on 16 vCPUs (AMD EPYC, Intel Xeon).", "r²SCAN+rVV10 elastic constants in VASP, 6 runs (98 to 100 atoms): 878 to 1,332 s each on 16 vCPUs (AMD EPYC, Intel Xeon).", "HSE06 levels in VASP, 4 runs (98 to 100 atoms): 133 to 202 s each on 16 vCPUs (AMD EPYC, Intel Xeon).", "r²SCAN optical spectrum in VASP, 4 runs (98 to 100 atoms): 467 to 798 s each on 16 vCPUs (AMD EPYC)."]}